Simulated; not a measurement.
{"formula": "Ba3NbO6", "space_group": "P1", "property": "orbital make-up of the electronic states", "method": {"name": "r²SCAN, with Löwdin's projections of the states", "program": "our DFT code", "known_error": "In our tests on 61 crystals, our DFT code and VASP agreed within 0.05 eV on a centre and 1 point on a share nine times in ten, but another choice of orbitals often changes a share by 10 to 60% of itself, and typically moves a centre by 0.1 eV, or by 0.3 for an early metal's d and 0.7 for a metal's p."}, "notes": ["Our DFT code projects the states on free atoms' orbitals, made orthogonal by Löwdin's method, and our own script averages over energy, so counts and shares are approximate.", "A shell's centre is the mean energy of the middle 80% of its filled states, over all its element's atoms, and its marks are the means around their 10% and 90% points. Its count includes its share of the bonds, so a formally empty shell has one too.", "What a shell has below the lowest energy that is counted, as in the 2s bands of N, O and F, is left out, so its count can be short.", "Energies are from the valence-band top, and states are counted down to −12 eV, or −17 for Ba 5p. A shell may have gaps between its marks, so its centre is a mean and needn't be a level. Weight in a distant band can pull a mark far out, and the centre too.", "The shares of the highest filled and the lowest empty state are means over any states that are degenerate with them. Those within 0.3 eV can differ, since a flatter band nearby can outweigh that state.", "The rest of the states lies in shells that aren't named, such as most elements' outer s, or in no orbital, as between the atoms. Most metals' empty p shells aren't projected on, so their neighbours' counts and shares take in part of that weight.", "The empty d shell of Ba is projected on for the shares, and not for the counts.", "The d shell of Ba is wide enough to take in part of the neighbours' states, so its weight in the filled states can be too high.", "These states are calculated without spin–orbit coupling, which would split Ba 5p.", "The remaining notes are on the crystal's structure and ground state.", "Where the moments lie on non-metals, the gap in r²SCAN can be far narrower than a hybrid functional's.", "r²SCAN can choose the wrong magnetic order, or give one to a crystal that really has none."], "caution": "The crystal's structure or ground state is in some doubt; see the notes after the results.", "structure": {"cell": {"a": 6.105, "b": 6.125, "c": 6.422, "alpha": 61.35, "beta": 61.5, "gamma": 61.22}, "sites": [["Ba", "1a", 0, 0, 0], ["Ba", "1a", 0.2155, 0.2688, 0.2811], ["Ba", "1a", 0.4578, 0.5027, 0.5597], ["Nb", "1a", 0.7297, 0.7628, 0.754], ["O", "1a", 0.4335, 0.9141, 0.6162], ["O", "1a", 0.4518, 0.6162, 0.1041], ["O", "1a", 0.5121, 0.0171, 0.9593], ["O", "1a", 0.8624, 0.4571, 0.6536], ["O", "1a", 0.9048, -0.0029, 0.4729], ["O", "1a", 0.9976, 0.594, 0.9234]], "relaxed_in": "r²SCAN", "starting_structure": "a calculated one from the Alexandria database"}, "values": {"filled_shells": {"Ba 5p": {"electrons_per_atom": 5.9, "centre_eV": -10.66, "lower_mark_eV": -11.1, "upper_mark_eV": -9.6}, "Nb 4d": {"electrons_per_atom": 2.6, "centre_eV": -2.98, "lower_mark_eV": -3.7, "upper_mark_eV": -2.4}, "O 2p": {"electrons_per_atom": 5.1, "centre_eV": -1.58, "lower_mark_eV": -3.3, "upper_mark_eV": -0.3}}, "shares_within_0.3_eV_of_the_valence_band_top_percent": {"O 2p": 92, "Ba 5d": 3, "the rest": 4}, "shares_within_0.3_eV_of_the_conduction_band_bottom_percent": {"O 2p": 88, "Ba 5d": 7, "the rest": 5}, "shares_of_the_highest_filled_state_percent": {"O 2p": 94, "Ba 5d": 2, "the rest": 4}, "shares_of_the_lowest_empty_state_percent": {"O 2p": 88, "Ba 5d": 8, "the rest": 4}, "other_spins_edge_below_the_valence_band_top_eV": 0.08, "other_spins_edge_above_the_conduction_band_bottom_eV": 2.8, "top_and_bottom_have_opposite_spins": false}, "ground_state": {"method": "r²SCAN", "program": "our DFT code", "energy_above_hull_meV_per_atom": 93, "magnetic_order": "ferromagnetic", "kind_of_order_is_decided_in_this_method": false}, "notes_on_the_results": {"notes": ["The highest energy at which Ba 5p holds most of the states is −10.06 eV, and the next band begins 5.95 eV above that.", "The remaining notes are on the crystal's structure and ground state.", "The magnetic order is undecided, since the lowest states are too close to rank with confidence.", "The gap depends on the order: in r²SCAN and on the same k-points, another state, with opposed spins and no net moment, has a gap that is 0.05 eV wider."]}, "run_times": {"this_property": ["Our DFT code, r²SCAN single point with density of states, 2 runs (10 atoms, 150 k-points, 1,573-point k-mesh for the density of states, spin-polarised): 1.9 to 2.0 min each on 16 vCPUs (AMD EPYC).", "Of these, the runs added for the analysis of the shells (methods run: r²SCAN) used 33 vCPU-minutes.", "Of these, the runs added for the analysis of the band edges (methods run: r²SCAN) used 31 vCPU-minutes.", "A calculation may also rest on runs that weren't added for it."]}}